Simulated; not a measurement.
{"material": "amorphous SiO₂/largely crystalline HfO₂ with an oxide layer of 75% B and 25% Ag", "family": "dipole layers between amorphous silica and largely crystalline hafnia", "design": {"dopant": "Ag", "codopant": "B", "share": 75}, "added_cations_1e14_per_cm2": {"Ag": 1.81, "B": 5.44}, "method": "Learned potentials made this structure. NEP89 quenched the two films, and PET-MAD relaxed them, and then, with every mass set to 25 u, melted the middle of the stack at 5000 K, held it at 3200 K for 4.5 ps, cooled it to 1400 K in 9 ps and then to 100 K, and relaxed it. r²SCAN at 500 eV (PAW, Γ point, dipole correction) then relaxed it for up to 12 steps, towards 0.12 eV/Å. Atoms tagged 0 stayed where the potentials put them, and those tagged 2 moved as one body. The undoped stacks' and crystalline oxides' values were calculated beforehand in the DFT code, with the same PAW files. A threshold shift is the vacuum step of a blank, which is the same stack with a layer of HfO₂, less this stack's.", "check_against_measurements": "This method missed its check: for six elements, differences between mean shifts were 0.32 V off, where 0.25 was allowed and predicting no change gives 0.44. That supports a large change's direction, and not its size. The other quantities are unchecked. No measured shift was compared for Ag. No measured shift was compared for B.", "limits": "There is no silicon channel, gate metal or fixed charge, and the layer was put at the interface by hand. The potentials have no explicit long-range electrostatics. PET-MAD's energies favour large dipoles more than r²SCAN's do, so it probably exaggerates differences between layers. The slab's free faces can set its gap. The melt's height is fixed by an assumed volume for each oxide, which the added thickness mostly repeats.", "note": "This is one small glass. Its step scatters from glass to glass by 0.6 to 1.2 V, depending on the layer, so only the mean of many is a prediction. A state's shares are as the DFT code divides it among the atoms, and another division would give other shares.", "zero_of_the_shifts": "The blank only adds HfO₂ to HfO₂, which should shift nothing, yet its vacuum step lies 0.26 ± 0.05 V from that of the stack with no layer, for an unknown cause. So the zero of these shifts is unsure by about that much, and those from the blank were mostly more negative than the measured ones.", "threshold_shift_of_all_cells_V": {"mean": -0.613, "standard_error": 0.095, "cells": 127, "mean_from_the_stack_with_no_layer": -0.352}, "r2SCAN": {"vacuum_step_hafnia_less_silica_eV": -0.871, "slab_gap_eV": 3.294, "highest_filled_state_shares": {"Si": 0.01, "O": 0.37, "Hf": 0.02, "B": 0.01, "Ag": 0.6}, "lowest_empty_state_shares": {"Si": 0.0, "O": 0.46, "Hf": 0.54, "B": 0.0, "Ag": 0.0}, "threshold_shift_V": -0.669, "largest_force_left_eV_per_angstrom": 0.06, "dopants": {"Ag": {"effective_coordination_number": 2.63, "oxygen_bond_angstrom": 2.259, "share_of_its_oxygens_on_Si": 0.8, "share_of_its_oxygens_on_Hf": 0.6}, "B": {"effective_coordination_number": 2.99, "oxygen_bond_angstrom": 1.37, "share_of_its_oxygens_on_Si": 0.25, "share_of_its_oxygens_on_Hf": 0.62}}, "Si_O_Si_bridges": 43, "oxygens_on_one_Si": 10, "O_O_bonds": 0}, "structure_from_the_learned_potentials": {"cell_angstrom": [10.5, 10.5, 29.0], "elements": "Si O Si O O O O Si Si Si O Si Si O O O O O Si O O O Si Si O O Si O O Si Si O Si O O O O O Si O O Si O O O O O Si Si O O O O Si Si O O O O O O Si Si O O O O Si O Si O O O Hf Hf O Hf Hf O Hf Hf O O O O O O O O O Hf Hf Hf O O O O O O O Hf Hf Hf Hf O O O O Hf O O O Hf O O Hf O O O O O Hf O O O O O Hf O O O O Hf O Hf Hf Hf Hf O O O O O Hf O O B O O Ag Ag O B O O B B O B B O O", "tags": "111110010000110110011101010101100001001110000101001011000001110010111011222111211211211111222111121211121212111112122212112122121112111112111221111111111111111111", "positions_angstrom": [[6.597, 6.423, 10.024], [5.837, 7.93, 13.136], [0.644, 3.614, 10.568], [3.207, 0.888, 12.107], [7.432, 10.016, 12.108], [4.228, 0.771, 6.158], [3.615, 0.023, 8.512], [0.448, 6.464, 10.303], [8.544, 1.323, 6.274], [1.654, 8.799, 6.778], [7.317, 7.693, 6.255], [6.32, 3.353, 6.31], [6.929, 3.802, 11.669], [7.101, 0.738, 9.597], [10.498, 6.438, 8.699], [7.833, 2.503, 12.24], [7.226, 5.366, 11.136], [3.289, 8.769, 6.609], [4.272, 9.977, 7.127], [6.918, 7.879, 10.664], [0.578, 0.495, 12.436], [9.173, 6.33, 13.809], [1.027, 1.058, 5.989], [6.14, 2.037, 9.326], [3.034, 5.487, 8.175], [4.795, 1.554, 10.142], [7.544, 6.204, 6.898], [10.407, 7.434, 11.5], [8.376, 9.32, 8.138], [4.677, 0.689, 11.523], [7.326, 1.002, 12.852], [3.107, 3.1, 7.284], [0.102, 6.146, 7.119], [7.594, 2.522, 5.725], [7.888, 10.376, 5.858], [10.144, 2.369, 10.694], [9.104, 5.886, 6.59], [1.35, 9.315, 8.32], [2.06, 0.389, 13.142], [9.616, 10.422, 10.193], [10.414, 5.016, 10.808], [2.081, 4.222, 7.819], [1.308, 1.248, 7.595], [0.946, 4.78, 6.812], [2.177, 1.953, 5.211], [1.734, 3.421, 11.735], [8.712, 1.345, 7.918], [6.348, 8.811, 11.878], [7.343, 9.203, 6.858], [6.665, 4.953, 6.317], [5.688, 1.229, 12.688], [1.139, 9.95, 5.731], [4.985, 9.593, 11.297], [3.47, 5.758, 9.74], [8.544, 0.18, 9.042], [5.803, 9.532, 7.25], [6.145, 2.661, 7.788], [0.892, 7.412, 6.47], [7.179, 6.339, 8.476], [9.092, 1.958, 18.875], [1.358, 3.651, 9.13], [0.198, 0.865, 10.934], [2.012, 0.276, 8.706], [4.918, 3.121, 5.473], [2.144, 6.611, 10.33], [10.025, 1.533, 5.629], [1.612, 0.738, 10.148], [10.258, 7.44, 13.195], [6.538, 3.321, 10.181], [3.613, 2.255, 5.984], [4.931, 6.44, 9.839], [1.208, 7.007, 13.814], [2.083, 9.738, 21.94], [9.089, 8.066, 23.07], [0.35, 5.63, 21.462], [9.329, 8.093, 17.095], [9.046, 2.728, 20.861], [2.457, 7.96, 15.088], [9.099, 4.64, 21.968], [3.207, 2.201, 15.734], [5.591, 7.568, 19.105], [7.34, 6.821, 23.198], [9.943, 3.78, 16.41], [4.298, 1.56, 17.409], [5.587, 1.674, 22.645], [1.489, 9.581, 18.98], [7.345, 6.511, 19.476], [5.366, 6.8, 17.22], [1.698, 2.07, 18.783], [3.865, 8.846, 19.043], [3.83, 0.339, 22.477], [7.331, 0.338, 22.489], [5.587, 8.075, 23.064], [6.423, 9.324, 19.008], [3.864, 3.612, 20.492], [8.33, 5.501, 15.882], [2.304, 3.767, 16.484], [3.842, 9.261, 23.78], [2.381, 0.325, 16.73], [9.09, 1.67, 22.661], [9.034, 9.403, 15.635], [3.212, 0.167, 18.678], [0.774, 3.851, 18.006], [3.85, 5.633, 21.461], [3.933, 6.29, 19.458], [2.089, 1.674, 22.643], [7.364, 3.787, 20.45], [2.078, 7.167, 21.264], [3.667, 5.486, 17.146], [3.64, 1.045, 20.506], [4.843, 3.881, 17.65], [4.804, 2.965, 14.813], [2.09, 2.727, 20.863], [5.6, 4.647, 21.958], [5.962, 2.104, 18.872], [0.329, 0.336, 22.488], [5.58, 7.166, 21.258], [3.839, 6.819, 23.201], [2.442, 7.282, 17.083], [0.335, 9.256, 23.789], [9.691, 8.82, 13.788], [7.422, 0.437, 18.623], [7.329, 9.259, 23.789], [9.076, 9.67, 19.197], [2.099, 4.644, 21.959], [0.34, 6.815, 23.207], [7.376, 1.243, 20.708], [7.355, 5.631, 21.46], [0.332, 3.817, 20.214], [3.88, 6.205, 15.165], [2.424, 9.376, 13.533], [5.589, 9.739, 21.928], [5.521, 7.453, 15.13], [0.336, 6.839, 19.617], [10.498, 0.484, 18.833], [9.087, 7.459, 18.929], [5.681, 2.779, 20.898], [2.086, 8.07, 23.069], [2.017, 5.254, 18.48], [4.295, 8.845, 15.396], [0.316, 1.266, 20.727], [9.092, 7.163, 21.262], [9.083, 9.734, 21.943], [2.188, 7.481, 19.081], [5.921, 4.054, 12.924], [0.92, 9.166, 15.747], [8.415, 6.509, 14.939], [7.742, 0.008, 16.771], [9.581, 5.385, 17.976], [8.919, 2.34, 15.246], [3.12, 8.085, 11.851], [2.038, 1.404, 14.386], [1.146, 10.331, 16.37], [7.642, 7.653, 15.178], [8.062, 0.718, 14.243], [3.008, 3.875, 11.809], [5.061, 2.597, 17.956], [3.617, 4.482, 10.733], [4.828, 3.539, 13.58], [9.232, 4.922, 16.737], [3.589, 3.673, 13.004], [10.472, 0.466, 16.752]]}, "structure_after_r2SCAN": {"cell_angstrom": [10.5, 10.5, 29.0], "elements": "Si O Si O O O O Si Si Si O Si Si O O O O O Si O O O Si Si O O Si O O Si Si O Si O O O O O Si O O Si O O O O O Si Si O O O O Si Si O O O O O O Si Si O O O O Si O Si O O O Hf Hf O Hf Hf O Hf Hf O O O O O O O O O Hf Hf Hf O O O O O O O Hf Hf Hf Hf O O O O Hf O O O Hf O O Hf O O O O O Hf O O O O O Hf O O O O Hf O Hf Hf Hf Hf O O O O O Hf O O B O O Ag Ag O B O O B B O B B O O", "tags": "111110010000110110011101010101100001001110000101001011000001110010111011222111211211211111222111121211121212111112122212112122121112111112111221111111111111111111", "positions_angstrom": [[6.585, 6.595, 9.976], [5.904, 8.102, 12.936], [0.637, 3.731, 10.588], [3.256, 1.333, 11.997], [7.446, 10.23, 12.033], [4.228, 0.771, 6.158], [3.615, 0.023, 8.512], [0.468, 6.56, 10.275], [8.544, 1.323, 6.274], [1.654, 8.799, 6.778], [7.317, 7.693, 6.255], [6.32, 3.353, 6.31], [6.994, 4.03, 11.531], [7.124, 0.797, 9.608], [10.498, 6.438, 8.699], [7.876, 2.769, 12.166], [7.304, 5.591, 11.06], [3.289, 8.769, 6.609], [4.272, 9.977, 7.127], [6.862, 8.118, 10.476], [0.596, 0.826, 12.407], [9.272, 6.756, 13.744], [1.027, 1.058, 5.989], [6.227, 2.139, 9.314], [3.034, 5.487, 8.175], [4.844, 1.768, 10.071], [7.544, 6.204, 6.898], [10.457, 7.634, 11.376], [8.376, 9.32, 8.138], [4.711, 0.956, 11.472], [7.389, 1.247, 12.73], [3.107, 3.1, 7.284], [0.102, 6.146, 7.119], [7.594, 2.522, 5.725], [7.888, 10.376, 5.858], [10.137, 2.478, 10.594], [9.104, 5.886, 6.59], [1.35, 9.315, 8.32], [2.116, 0.772, 13.014], [9.63, 10.487, 10.192], [10.42, 5.138, 10.838], [2.081, 4.222, 7.819], [1.308, 1.248, 7.595], [0.946, 4.78, 6.812], [2.177, 1.953, 5.211], [1.689, 3.577, 11.802], [8.712, 1.345, 7.918], [6.352, 9.049, 11.727], [7.343, 9.203, 6.858], [6.665, 4.953, 6.317], [5.753, 1.47, 12.619], [1.139, 9.95, 5.731], [4.974, 9.859, 11.237], [3.472, 5.805, 9.731], [8.544, 0.18, 9.042], [5.803, 9.532, 7.25], [6.145, 2.661, 7.788], [0.892, 7.412, 6.47], [7.179, 6.339, 8.476], [9.346, 2.67, 18.589], [1.386, 3.712, 9.167], [0.19, 0.988, 10.884], [2.012, 0.276, 8.706], [4.918, 3.121, 5.473], [2.158, 6.69, 10.281], [10.025, 1.533, 5.629], [1.614, 0.751, 10.142], [10.38, 7.782, 13.064], [6.708, 3.477, 10.048], [3.613, 2.255, 5.984], [4.923, 6.514, 9.818], [1.34, 7.379, 13.66], [2.306, 10.456, 21.653], [9.312, 8.785, 22.783], [0.573, 6.348, 21.175], [9.541, 8.71, 16.828], [9.272, 3.438, 20.58], [2.595, 8.441, 14.863], [9.322, 5.359, 21.68], [3.3, 2.755, 15.473], [5.784, 8.27, 18.843], [7.563, 7.54, 22.911], [10.018, 4.4, 16.151], [4.47, 2.231, 17.156], [5.811, 2.393, 22.357], [1.7, 10.265, 18.744], [7.546, 7.222, 19.205], [5.522, 7.427, 17.015], [1.918, 2.713, 18.523], [4.077, 9.546, 18.808], [4.053, 1.057, 22.19], [7.555, 1.057, 22.202], [5.81, 8.793, 22.776], [6.607, 10.027, 18.68], [4.093, 4.333, 20.209], [8.327, 6.131, 15.826], [2.436, 4.338, 16.228], [4.065, 9.979, 23.493], [2.616, 0.912, 16.501], [9.313, 2.389, 22.373], [9.262, 9.993, 15.34], [3.425, 0.87, 18.438], [0.921, 4.47, 17.73], [4.073, 6.352, 21.173], [4.114, 6.984, 19.181], [2.312, 2.393, 22.355], [7.588, 4.498, 20.165], [2.302, 7.886, 20.976], [3.818, 6.084, 16.986], [3.887, 1.771, 20.235], [5.045, 4.539, 17.384], [5.065, 3.336, 14.701], [2.319, 3.44, 20.575], [5.823, 5.365, 21.67], [6.185, 2.782, 18.573], [0.552, 1.055, 22.2], [5.803, 7.885, 20.971], [4.063, 7.538, 22.914], [2.583, 7.912, 16.868], [0.558, 9.975, 23.502], [9.876, 9.217, 13.553], [7.638, 1.124, 18.35], [7.552, 9.978, 23.502], [9.288, 10.342, 18.939], [2.322, 5.363, 21.672], [0.563, 7.534, 22.92], [7.605, 1.956, 20.421], [7.578, 6.349, 21.173], [0.547, 4.5, 19.96], [4.009, 6.723, 14.998], [2.548, 9.751, 13.254], [5.812, 10.458, 21.641], [5.657, 7.957, 14.965], [0.551, 7.529, 19.336], [10.705, 1.153, 18.554], [9.298, 8.128, 18.663], [5.908, 3.492, 20.606], [2.309, 8.788, 22.782], [2.186, 5.835, 18.25], [4.43, 9.365, 15.091], [0.529, 1.952, 20.442], [9.316, 7.882, 20.975], [9.306, 10.452, 21.656], [2.384, 8.229, 18.83], [5.849, 4.321, 12.63], [1.123, 9.802, 15.457], [8.492, 7.073, 14.828], [8.05, 0.687, 16.541], [9.756, 5.989, 17.771], [9.031, 2.82, 15.057], [3.036, 8.402, 11.551], [2.08, 1.78, 14.256], [1.374, 10.968, 16.077], [7.774, 8.262, 14.964], [8.263, 1.038, 14.047], [2.959, 4.041, 11.876], [5.262, 3.253, 17.671], [3.59, 4.568, 10.773], [4.895, 3.862, 13.473], [9.317, 5.516, 16.56], [3.547, 3.966, 13.107], [10.724, 1.124, 16.481]]}, "run_times": ["melt and quench of 2 cells with the learned potential PET-MAD, 64 runs (162 atoms): 2,825 to 5,617 s each on 4 vCPUs (AMD EPYC, Intel Xeon).", "r²SCAN relaxation, 127 runs (162 atoms): 125 to 1,172 s each on 16 vCPUs (AMD EPYC, Intel Xeon).", "HSE06 single point, 4 runs (162 atoms): 470 to 717 s each on 16 vCPUs (AMD EPYC, Intel Xeon)."]}